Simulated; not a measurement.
{"formula": "PtAgTlH6", "space_group": "P312", "property": "effective masses", "method": {"name": "r²SCAN without spin–orbit coupling or phonons, as the bare bands' conductivity masses, averaged over each edge's carriers at 300 K", "program": "The DFT code and BoltzTraP2 26.3.1", "known_error": "Without spin–orbit coupling, masses in compounds of Tl, Pb, Bi, Po or At can be far off, and in our tests on two lead chalcogenides were about four times the measured ones or more."}, "notes": ["A carrier's mass is the harmonic mean over directions.", "The distance to the next band is the least at one k-point, among the states within 0.1 eV of the edge.", "Spin–orbit coupling on its heavy atoms can change the masses markedly.", "Coordinates of k are in the reciprocal axes of the conventional cell.", "The remaining notes are on the crystal's structure and ground state.", "With spin–orbit coupling a gap in r²SCAN is usually too narrow, so it needn't be nearer the real one than the gap without."], "caution": "The crystal's structure or ground state is in some doubt; see the notes after the results.", "values": {"electron_mass_mₑ": 0.35, "electron_masses_by_direction_mₑ": {"in the ab plane": 0.34, "along c": 0.37}, "electron_density_of_states_mass_mₑ": 0.55, "effective_density_of_conduction_states_at_300_K_per_cm3": 1e+19, "conduction_bottom_at": "near k = (0.34, 0.33, 0.47)", "distance_to_the_next_conduction_band_eV": 3.64, "hole_mass_mₑ": 0.65, "hole_masses_by_direction_mₑ": {"in the ab plane": 0.68, "along c": 0.61}, "hole_density_of_states_mass_mₑ": 2.5, "effective_density_of_valence_states_at_300_K_per_cm3": 9.7e+19, "valence_top_at": "near k = (0.15, −0.06, 0.47)", "distance_to_the_next_valence_band_eV": 0.28}, "structure": {"cell": {"a": 5.02, "c": 5.339}, "sites": [["Pt", "1a", 0, 0, 0], ["Ag", "1c", "1/3", "2/3", 0], ["Tl", "1f", "2/3", "1/3", 0.5], ["H", "6l", 0.0062, 0.2703, 0.8185]], "relaxed_in": "r²SCAN", "starting_structure": "a calculated one from the Alexandria database"}, "ground_state": {"method": "r²SCAN", "program": "dft", "energy_above_hull_meV_per_atom": 47, "magnetic_order": "none"}, "notes_on_the_results": {"notes": ["The remaining notes are on the crystal's structure and ground state.", "Without spin–orbit coupling, a narrow gap in r²SCAN of a compound of Sb, Te, Hg or Tl can be too wide as well as too narrow."]}, "run_times": {"this_property": ["r²SCAN single point with band energies, 4 runs (9 atoms, 96 k-points): from 6 s (bands at 2 k-points) to 19 s (bands at 199 k-points) on 4 vCPUs (Intel Xeon), summing to 41 s.", "r²SCAN single point with band energies, 3 runs (9 atoms, 96 k-points): from 4 s to 10 s (both of those: bands at 320 k-points) on 16 vCPUs, summing to 21 s.", "BoltzTraP2, band interpolation and Boltzmann transport (9 atoms, 4 bands, 484 irreducible k-points): 49 s on 4 vCPUs (AMD EPYC).", "Together these used 12 vCPU-minutes."]}}